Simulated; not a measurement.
{"formula": "BiO(IO3)", "space_group": "Pca2_1", "property": "relaxed structure and ground state", "method": {"name": "revPBE+D3", "program": "dft", "in_general": "The crystal is relaxed with density functional theory in a plane-wave PAW code, using revPBE+D3, with spin. That is revPBE, a GGA functional, with the D3(BJ) correction for dispersion forces. DFT starts from a learned potential's guess (PET-MAD or PET-OMat) where that lies near the starting structure, and from the starting structure too where the guess goes far. A few collinear magnetic orders are tried wherever a moment survives, and the relaxation keeps the starting symmetry unless such an order lowers it. All this is at 0 K, for perfectly ordered crystals, without zero-point energy, spin–orbit coupling or a Hubbard U.", "caveats": ["Spin–orbit coupling, which is left out, may narrow this gap. In our tests on 266 insulators with bismuth, pooled over methods from PBE and r²SCAN to hybrids and G₀W₀, it took 0.45 eV off the gap in the median, and up to 1.7."]}, "values": {"volume_Å3_per_atom": 14.96, "density_g_per_cm3": 7.4, "formation_energy_eV_per_atom": -0.752, "band_gap_eV": 2.32, "least_direct_gap_eV": 2.53, "magnetic_order": "none"}, "structure": {"cell": {"a": 5.656, "b": 11.079, "c": 5.731}, "sites": [["Bi", "4a", 0.0147, 0.1105, 0], ["I", "4a", 0.0032, 0.3686, 0.4843], ["O", "4a", 0.1136, 0.2172, 0.3929], ["O", "4a", 0.1504, 0.6993, 0.2401], ["O", "4a", 0.2425, -0.0016, 0.7396], ["O", "4a", 0.2348, 0.4325, 0.1367]], "relaxed_in": "revPBE+D3", "starting_structure": "a measured one from the Crystallography Open Database", "before_relaxation": {"space_group": "Pca2_1", "cell": {"a": 5.658, "b": 11.039, "c": 5.748}, "sites": [["Bi", "4a", 0.0209, 0.1104, 0], ["I", "4a", 0.0023, 0.3671, 0.4755], ["O", "4a", 0.1206, 0.2196, 0.3801], ["O", "4a", 0.152, 0.7021, 0.2179], ["O", "4a", 0.2336, 0.0032, 0.7279], ["O", "4a", 0.2474, 0.4328, 0.1276]]}}, "measured": ["Measured at an unlisted temperature: a = 5.658 Å, b = 11.039 Å and c = 5.748 Å (Nguyen et al., Journal of the American Chemical Society, 2011; COD 4106584). The relaxed volume is the same. In the measured cell, the relaxed fractional coordinates put every atom within 0.08 Å of its measured place."], "notes_on_the_results": {"notes": ["Relaxed BiO(IO₃): space group Pca2_1, 24 atoms in the primitive cell, 14.96 Å³ per atom, 7.40 g/cm³", "Neighbours: Bi has 7 O at 2.30 to 2.74 Å [1 more O at 3.25 Å]. I has 5 O (3 at 1.86, 1 at 2.49 and 1 at 2.55 Å) [IO₃ trigonal pyramid]. O1 has 1 I at 1.86 Å and 2 Bi at 2.49 and 2.60 Å. O2 has 1 I at 1.86 Å and 1 Bi at 2.74 Å (I–O–Bi 125°). O3 has 4 Bi at 2.30 to 2.46 Å. O4 has 2 I at 1.86 and 2.49 Å (133° apart). The shortest Bi–Bi distance is 3.74 Å.", "The strongest bonds, judged by their lengths, form layers, and the shortest contact between those is I–O at 2.73 Å.", "Formation energy: −0.752 eV per atom, from rhombohedral Bi (space group R-3m), solid I₂ (space group Cmce) and O₂ molecules.", "Magnetism: no moments survive from a start with parallel spins.", "Band gap (revPBE+D3): 2.32 eV, indirect, from a point near k = (0.39, 0.49, 0) to the zone-boundary point k = (0, 0.5, 0). The least direct gap is 2.53 eV, at a point near k = (0.06, 0.5, 0). Spin–orbit coupling, which is left out, may narrow this gap. In our tests on 266 insulators with bismuth, pooled over methods from PBE and r²SCAN to hybrids and G₀W₀, it took 0.45 eV off the gap in the median, and up to 1.7. Here k is in the reciprocal axes of the conventional cell."]}, "run_times": {"this_calculation": ["revPBE+D3 single point (24 atoms, 24 k-points, spin-polarised): 23 s on 4 vCPUs (AMD EPYC).", "revPBE+D3 relaxation (24 atoms, 24 k-points, 12 steps): 54 s on 4 vCPUs (AMD EPYC).", "revPBE+D3 relaxation (24 atoms, 120 k-points, 2 steps): 10 s on 16 vCPUs (AMD EPYC).", "revPBE+D3 single point with band energies, 3 runs (24 atoms, 24 k-points): from 12 s (bands at 58 k-points) to 17 s (bands at 53 k-points) on 16 vCPUs (AMD EPYC), summing to 42 s.", "s-dftd3, D3 dispersion energies at several volumes (24 atoms): 1 s on 4 vCPUs (AMD EPYC).", "Together these used 19 vCPU-minutes."]}}